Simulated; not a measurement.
{"formula": "Ba2NpS4", "space_group": "Pbam", "property": "band gap", "method": {"name": "HSE06, without phonons or spin–orbit coupling", "program": "dft", "known_error": "We have no test on such magnets, and in our tests on four magnetic dioxides of actinides HSE06 missed the measured gap by 0.3 eV on average."}, "notes": ["The least direct gap is taken within one spin.", "Spin–orbit coupling, which is left out, splits a partly filled f shell, and may change this gap markedly.", "Coordinates of k are in the reciprocal axes of the conventional cell.", "The remaining notes are on the crystal's structure and ground state.", "A partly filled 5f shell has several states in r²SCAN, and a calculation can end in one that is up to 0.1 eV per atom above the lowest, with another gap and another ranking of the magnetic orders.", "The ground state's moments on neptunium are the spins alone, without the orbital moments that spin–orbit coupling brings. The real moments on neptunium, and their order, may be quite different, or they may vanish.", "r²SCAN puts the filled 5f levels of neptunium too high and the empty ones too low, so the real gap may be much wider than r²SCAN's.", "r²SCAN+rVV10 can choose the wrong magnetic order, or give one to a crystal that really has none."], "caution": "Some of these results are doubtful; see the notes after them.", "values": {"band_gap_eV": 2.44, "gap_type": "indirect", "valence_top_at": "zone-boundary point k = (0.5, 0.5, 0.5)", "conduction_bottom_at": "zone-boundary point k = (0, 0, 0.5)", "least_direct_gap_eV": 2.47, "least_direct_gap_at": "zone-boundary point k = (0.5, 0.5, 0.5)", "band_gap_with_spin_orbit_eV": null}, "structure": {"cell": {"a": 7.741, "b": 12.333, "c": 4.29}, "sites": [["Ba", "4g", 0.0775, 0.3202, 0], ["Np", "2b", 0, 0, 0.5], ["S", "4g", 0.2158, 0.0496, 0], ["S", "4h", 0.136, 0.8038, 0.5]], "relaxed_in": "r²SCAN+rVV10", "starting_structure": "a calculated one from the Alexandria database"}, "ground_state": {"method": "r²SCAN+rVV10", "program": "dft", "energy_above_hull_meV_per_atom": 26, "band_gap_eV": 1.01, "band_gap_with_spin_orbit_eV": 1.14, "magnetic_order": "ferromagnetic", "kind_of_order_is_decided_in_this_method": false}, "notes_on_the_results": {"notes": ["Both edges belong to the majority spin.", "HSE06's state is the lower of two that were found with the d or f orbitals filled differently, by 25 meV per atom.", "HSE06 with spin–orbit coupling isn't set up here for magnets. The change that the coupling makes in r²SCAN+rVV10 would leave a gap of 2.56 eV, but what it does to this partly filled shell there needn't hold in HSE06.", "The remaining notes are on the crystal's structure and ground state.", "The magnetic order is undecided, since the lowest states are too close to rank with confidence.", "The gap depends on the order: in r²SCAN+rVV10 and on the same k-points, another state, with opposed spins and no net moment, has a gap that is 0.10 eV wider."]}, "run_times": {"this_property": ["HSE06 single point with band energies (14 atoms, 30 k-points, bands at 8 k-points, spin-polarised): 10 min on 16 vCPUs (Intel Xeon).", "HSE06 single point with band energies (14 atoms, 30 k-points, bands at 8 k-points, spin-polarised): 4.7 min on 32 vCPUs (Intel Xeon).", "PBEsol+U single point, 2 runs (14 atoms, 6 k-points, spin-polarised): 7 to 14 s each on 4 vCPUs (Intel Xeon).", "PBEsol+U search for the lowest filling of the orbitals (14 atoms, 6 k-points, spin-polarised, light settings): 97 s on 4 vCPUs (Intel Xeon).", "Together these used 5.4 vCPU-hours."]}}